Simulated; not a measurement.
{"formula": "CuAsO3", "space_group": "R-3", "property": "Bader charges", "method": {"name": "r²SCAN, with Bader's analysis of the density", "program": "our DFT code", "known_error": "In our tests on over 100 crystals, our DFT code's and VASP's mean charges of an element differed by 0.01 e in the median, and by about 0.3 e at most, in perchlorates, where our DFT code's match a calculation with all the electrons."}, "notes": ["A Bader charge is not an oxidation state: in a salt it's usually smaller, and in an alloy it also counts how the atoms share the space.", "Our own script averages the atoms' charges, and gives any maximum of the density on a bond between two like atoms of a non-metal or metalloid to those atoms.", "Electrons between the atoms, as in an electride, count as an atom's unless the density has a maximum there.", "The remaining notes are on the crystal's structure and ground state.", "r²SCAN binds monovalent Cu in oxides too weakly against divalent Cu and the metal, by about 0.1 eV for each Cu atom in our test against measurement. So it makes Cu₂O unstable against CuO and Cu, though the real one is stable.", "r²SCAN puts Cu's and Ag's filled d levels too high, so such a compound's gap is typically 0.8 to 1.5 eV too narrow, and can close."], "caution": "The crystal's structure or ground state is in some doubt; see the notes after the results.", "structure": {"cell": {"a": 4.955, "c": 14.847}, "sites": [["Cu", "6c", 0, 0, 0.1187], ["As", "6c", 0, 0, 0.3359], ["O", "18f", 0.0039, 0.3807, 0.93]], "relaxed_in": "r²SCAN", "starting_structure": "a calculated one from the Open Quantum Materials Database"}, "values": {"mean_charges_e": {"Cu": 0.84, "As": 2.72, "O": -1.18}, "mean_basin_volumes_Å3": {"Cu": 11.8, "As": 6.4, "O": 11.5}}, "ground_state": {"method": "r²SCAN", "program": "our DFT code", "energy_above_hull_meV_per_atom": 141, "magnetic_order": "none"}, "notes_on_the_results": {"notes": ["The remaining notes are on the crystal's structure and ground state.", "Learned potentials relaxed some other structures of this formula and put them higher, and DFT didn't calculate them, so one may still be lower."]}, "run_times": {"this_property": ["Our DFT code, r²SCAN single point with Bader charges (10 atoms, 800 k-points): 24 s on 4 vCPUs (AMD EPYC)."]}}